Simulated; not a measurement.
{"formula": "KCuP2Se5", "space_group": "P2_1/c", "property": "refractive index and optical absorption", "method": {"name": "r²SCAN+rVV10 by independent particles, moved to HSE06's gap, without excitons, local fields, phonons or spin–orbit coupling", "program": "dft", "known_error": "In our tests on 54 crystals with direct gaps over 1.2 eV, it missed the refractive index measured below the gap by 3% on average, while Abbe numbers were about a quarter too high, and absorption near the edge was often only half the measured."}, "notes": ["Local fields, which are strong in a molecule or a molecular ion, would lower the index most along its bonds, and can halve the birefringence.", "The onsets share the error of HSE06's gap. In our tests on 80 compounds of Cu or Ag, HSE06 missed the measured gap by 0.35 eV on average, and was usually too narrow.", "Coordinates of k are in the reciprocal axes of the conventional cell.", "The remaining notes are on the crystal's structure and ground state.", "r²SCAN+rVV10 puts Cu's and Ag's filled d levels too high, so such a compound's gap is typically 0.6 to 1.1 eV too narrow, and can close."], "values": {"refractive_index_at_long_wavelengths": 2.56, "electronic_permittivity": 6.57, "refractive_index_at_589_nm": 2.82, "refractive_index_at_589_nm_by_polarisation": {"along b": 2.67, "at 8° from a": 2.85, "nearly perpendicular to the ab plane": 2.94}, "birefringence_at_long_wavelengths": 0.159, "birefringence_at_589_nm": 0.262, "abbe_number": null, "onset_of_direct_absorption_at_1_per_μm_eV": 2.37, "onset_above_band_gap_eV": 0.05, "onset_of_direct_absorption_at_10_per_μm_eV": 3.01, "direct_absorption_at_589_nm_per_μm": 0, "efficiency_of_an_ideal_solar_cell_0.5_μm_thick_by_direct_absorption_percent": 14.5}, "structure": {"cell": {"a": 10.588, "b": 7.721, "c": 13.062, "beta": 120.96}, "sites": [["K", "4e", 0.1201, 0.1314, 0.2217], ["Cu", "4e", 0.3578, 0.6618, 0.1698], ["P", "4e", 0.305, 0.6542, 0.4205], ["P", "4e", 0.3262, 0.0657, 0.042], ["Se", "4e", 0.115, 0.1871, 0.963], ["Se", "4e", 0.1956, 0.5661, 0.2386], ["Se", "4e", 0.2056, 0.6298, 0.9597], ["Se", "4e", 0.4277, 0.5324, 0.7258], ["Se", "4e", 0.4613, 0.2414, 0.5049]], "relaxed_in": "r²SCAN+rVV10", "starting_structure": "a calculated one from the Materials Project"}, "ground_state": {"method": "r²SCAN+rVV10", "program": "dft", "energy_above_hull_meV_per_atom": 0, "magnetic_order": "none"}, "notes_on_the_results": {"notes": ["Every transition is moved up by 0.82 eV, which makes the least direct gap 2.33 eV, as in HSE06. That is also its band gap, to within 0.02 eV.", "The transition across r²SCAN+rVV10's least direct gap, at a point near k = (0.5, 0.1, 0), is weak: its Kane energy 2|p|²/m is 0.19 eV, as a mean over polarisations. The first transition at that point whose mean Kane energy is 1 eV or more lies 1.59 eV higher.", "Some polarisation reaches 1 per μm at 2.33 eV, and at 2.53 eV all of them do, a spread of 0.20 eV. The first polarisation lies at 20° from c and the last at 9° from a, 88° apart.", "Up to 9 eV, the mean ε₂, smoothed by 0.1 eV, has peaks of 8.3 at 3.9 eV, 7.9 at 4.9 eV and 7.4 at 7.3 eV.", "The mean index rises by 0.3000 from 656 to 486 nm, for an Abbe number of 6.1, which doesn't count, since the crystal absorbs at or near those wavelengths.", "Sunlight (AM1.5G) offers 8.7 mA/cm² above the band gap of 2.32 eV, of which a film 500 nm thick on a mirror, with no reflection at its front, absorbs 7.8. With only the radiative loss of a perfect absorber with that gap, a film's efficiency would be 14.5%."]}, "run_times": {"this_property": ["HSE06 single point with band energies (36 atoms, 8 k-points, bands at 7 k-points): 95 s on 32 vCPUs (Intel Xeon).", "r²SCAN+rVV10 single point with independent-particle optics (36 atoms, 24 k-points, 12-point k-mesh for the optics, 401 bands, k·p interpolation between the k-points): 2.6 min on 16 vCPUs (Intel Xeon).", "r²SCAN+rVV10 single point with independent-particle optics (36 atoms, 24 k-points, 1 k-point for the optics, 63 empty bands): 47 s on 16 vCPUs (AMD EPYC).", "Together these used 1.8 vCPU-hours."]}}